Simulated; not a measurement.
{"formula": "CaMn4Si5O15", "space_group": "P-1", "property": "surface energy and band edges", "of": {"face": "(1 -1 1)", "termination": "O, with Mn (out of MnSiO2) at 0.37 Å, O (out of MnO) at 0.71 Å, Mn (out of MnO) at 0.96 Å, SiO2 (out of MnSiO2) at 1.24 Å, O at 1.55 Å and O at 1.74 Å beneath it as cut"}, "method": {"name": "r²SCAN+U (U = 1.7 eV on Mn) on a slab, with HSE06 for the band edges that are marked so", "program": "dft", "known_error": "Magnets with a gap are untested, and on ten faces of other crystals ionisation energies were on average 0.8 eV too low in r²SCAN and 0.4 eV off in HSE06, and up to 1.7 and 1.1 too low. No slab in those tests had a U."}, "notes": ["The slab was started in the crystal's magnetic order, and no other was tried at the face.", "The band edges are the crystal's own, and leave out the face's states in the gap.", "The moments are sizes, for each element's outermost atoms, however deep those lie. Each is within a sphere whose radius is about 0.4 of its atom's shortest bond, so a change in that bond at the face changes the value by that alone.", "The cut isn't flat, but goes round some atoms.", "The cut breaks 10.1 Mn–O (2.08 to 2.25 Å) and 3.4 Ca–O (2.31 to 2.36 Å) bonds per nm², for the two new faces together.", "With a U, the d or f electrons at a face may have several states, and no other was sought.", "The slab is bare and stoichiometric. A learned potential (PET-OMat) chose its cut and starting positions, from which r²SCAN+U relaxed it, with its middle held. A reconstruction may have been missed.", "The remaining notes are on the crystal's structure and ground state.", "In our tests on oxides of divalent Mn or Ni, the gap in r²SCAN with a U was mostly too narrow, by up to 1.8 eV.", "r²SCAN+U can choose the wrong magnetic order, or give one to a crystal that really has none."], "values": {"surface_energy_J_per_m2": 0.86, "ionisation_energy_eV": 5.48, "electron_affinity_eV": 2.12, "ionisation_energy_hse06_eV": 6.12, "electron_affinity_hse06_eV": 1.77, "gap_at_face_eV": 3.07, "empty_surface_states_below_conduction_bottom_eV": 0.29, "tensile_surface_stress_averaged_over_directions_N_per_m": 0.2, "outer_atoms_move_out_from_slab_middle_A": {"O": -0.12}, "moment_within_spheres_of_topmost_atoms_μB": {"Mn": 3.99}, "their_moment_within_spheres_in_the_crystal_μB": {"Mn": 4.24}}, "structure": {"cell": {"a": 6.721, "b": 7.724, "c": 11.846, "alpha": 105.5, "beta": 92.39, "gamma": 93.79}, "sites": [["Ca", "2i", 0.1348, 0.0464, 0.192], ["Mn", "2i", 0.299, 0.3051, 0.4781], ["Mn", "2i", 0.3126, 0.4924, 0.7708], ["Mn", "2i", 0.3752, 0.683, 0.0552], ["Mn", "2i", 0.4671, 0.8828, 0.3517], ["Si", "2i", 0.0026, 0.7794, 0.3748], ["Si", "2i", 0.1377, 0.2705, 0.9704], ["Si", "2i", 0.2087, 0.4616, 0.2389], ["Si", "2i", 0.2533, 0.7466, 0.5896], ["Si", "2i", 0.3446, 0.9268, 0.8459], ["O", "2i", 0.0165, 0.5795, 0.2794], ["O", "2i", 0.0532, 0.7431, 0.5045], ["O", "2i", 0.0816, 0.7422, 0.0879], ["O", "2i", 0.1316, 0.3177, 0.1131], ["O", "2i", 0.1577, 0.9298, 0.352], ["O", "2i", 0.1985, 0.0563, 0.9354], ["O", "2i", 0.1994, 0.8638, 0.7222], ["O", "2i", 0.2354, 0.2017, 0.6313], ["O", "2i", 0.2467, 0.3269, 0.317], ["O", "2i", 0.3071, 0.5525, 0.6003], ["O", "2i", 0.3093, 0.4007, 0.9359], ["O", "2i", 0.3861, 0.7524, 0.8893], ["O", "2i", 0.3949, 0.6005, 0.2314], ["O", "2i", 0.4409, 0.8436, 0.5407], ["O", "2i", 0.4622, 0.9545, 0.1769]], "relaxed_in": "r²SCAN+U (U = 1.7 eV on Mn)", "starting_structure": "a measured one from the Crystallography Open Database", "slab": {"atoms": 250, "thickness_A": 24.9, "surface_cell": {"a": 9.9, "b": 12.29, "gamma": 76.5}}}, "ground_state": {"method": "r²SCAN+U", "program": "dft", "energy_above_hull_meV_per_atom": 0, "magnetic_order": "ferrimagnetic"}, "run_times": {"this_property": ["The learned potential PET-OMat, first guess at the structure, which DFT may not use (50 atoms): 22 s on 4 vCPUs (AMD EPYC).", "The learned potential PET-OMat, screening and relaxations of candidate slabs, 6 runs: from 8 s (at most 96 atoms) to 37 min (at most 200 atoms, 14 faces) on 16 vCPUs, summing to 56 min.", "r²SCAN+U relaxation in a fixed cell (100 atoms, 6 k-points, spin-polarised, cell with vacuum, 5 steps): 7 s on one H100 GPU.", "r²SCAN+U relaxation in a fixed cell (150 atoms, 4 k-points, spin-polarised, cell with vacuum, 5 steps): 3.0 min on 16 vCPUs (Intel Xeon 6975P-C).", "r²SCAN+U single point, 2 runs (6 k-points, spin-polarised, cell with vacuum): 6 s (100 atoms) and 9 s (150 atoms) on one H100 GPU.", "r²SCAN+U single point, 2 runs (50 atoms, spin-polarised): 91 s (24 k-points) and 2.5 min (30 k-points) on 4 vCPUs.", "r²SCAN+U relaxation in a fixed cell, 4 runs (spin-polarised, cell with vacuum, 6 steps): from 2.8 min (100 atoms, 6 k-points) to 9.7 min (250 atoms, 4 k-points) on 16 vCPUs (AMD EPYC), summing to 22 min.", "r²SCAN+U single point, 8 runs (spin-polarised): from 32 s (50 atoms, 24 k-points) to 6.1 min (250 atoms, 6 k-points, cell with vacuum) on 16 vCPUs (AMD EPYC), summing to 17 min.", "r²SCAN+U single point with band energies, 5 runs (spin-polarised): from 21 s (50 atoms, 12 k-points, bands at 1 k-point) to 24 min (250 atoms, 6 k-points, bands at 14 k-points, cell with vacuum) on 16 vCPUs (AMD EPYC), summing to 42 min.", "HSE06 single point with band energies (50 atoms, 12 k-points, bands at 1 k-point, spin-polarised): 75 s on 32 vCPUs (AMD EPYC).", "HSE06 single point, 3 runs (spin-polarised, cell with vacuum): from 2.5 min (100 atoms, 2 k-points) to 8.0 min (150 atoms, 2 k-points) on 16 vCPUs (AMD EPYC), summing to 17 min.", "Together these used 43 vCPU-hours and 22 s of an H100.", "These runs were for 3 cuts of its faces together."]}}